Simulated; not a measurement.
{"formula": "MgHgZn2S4", "space_group": "I-42m", "property": "quasiparticle band gap", "method": {"name": "G₀W₀ from r²SCAN, without phonons or spin–orbit coupling, but for the values that name the coupling", "program": "dft", "known_error": "In our tests on 16 semiconductors with heavy atoms, none an oxide, G₀W₀ from r²SCAN missed the measured band gap by 0.2 eV on average without spin–orbit coupling, and by 0.13 with it."}, "notes": ["For the gap with spin–orbit coupling, each band edge is moved as the coupling moves it in r²SCAN.", "Excitons absorb light below this gap: by some tens of meV in a covalent semiconductor, by up to several tenths of an eV in an oxide, and by 1 to 4 eV where molecular ions or separate groups, such as NO₂⁻ or VO₄³⁻, hold them.", "The DFT code gives the quasiparticle levels, and our own scripts extrapolate them in plane waves and k-points and interpolate them onto a denser mesh of k-points."], "structure": {"cell": {"a": 5.544, "c": 11.337}, "sites": [["Mg", "2a", 0, 0, 0], ["Hg", "2b", 0, 0, 0.5], ["Zn", "4d", 0, 0.5, 0.25], ["S", "8i", 0.2406, 0.2406, 0.1358]], "relaxed_in": "r²SCAN", "starting_structure": "a calculated one from the Alexandria database"}, "values": {"band_gap_eV": 3.06, "gap_type": "direct", "valence_top_at": "Γ", "conduction_bottom_at": "Γ", "least_direct_gap_eV": 3.06, "numerical_error_eV": 0.08, "quasiparticle_weight_at_valence_top": 0.77, "quasiparticle_weight_at_conduction_bottom": 0.8, "gap_between_the_same_states_in_r²SCAN_eV": 2.06, "gap_between_the_same_states_with_bare_exchange_eV": 8.8, "band_gap_with_spin_orbit_eV": 3.04, "least_direct_gap_with_spin_orbit_eV": 3.04}, "ground_state": {"method": "r²SCAN", "program": "dft", "energy_above_hull_meV_per_atom": 31, "band_gap_eV": 2.06, "band_gap_with_spin_orbit_eV": 2.05, "magnetic_order": "none"}, "notes_on_the_results": {"notes": ["On 32 k-points, with the screening and the empty bands cut off at 100 eV, G₀W₀'s gap is an unconverged 2.91 eV. Extrapolating the mesh, from 16 and 32 points, changes that by +0.06 eV. Extrapolating the basis, by runs with harder PAW files and cutoffs of up to 260 eV on a coarser mesh, and by a remainder that is fitted to higher cutoffs in small cells, changes it by +0.08 eV. The numerical error is about ±0.08 eV, mostly from the k-mesh.", "Spin–orbit coupling changes r²SCAN's gap by under 0.02 eV."]}, "run_times": {"this_property": ["G₀W₀@r²SCAN quasiparticle energies with their ground state, 6 runs (8 atoms): from 6 s (4 k-points, 435 bands, 100 eV screening cutoff) to 57 s (4 k-points, 1,706 bands, 260 eV screening cutoff) on 4 vCPUs (Intel Xeon), summing to 2.7 min.", "r²SCAN single point with band energies (8 atoms, 75 k-points, bands at 5 k-points): 9 s on 4 vCPUs (Intel Xeon).", "r²SCAN+SOC single point with band energies (8 atoms, 75 k-points, with a search for the band edges over many further k-points): 5 s on 16 vCPUs (AMD EPYC).", "Together these used 13 vCPU-minutes."]}}